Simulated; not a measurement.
{"formula": "Ba2SiO2S2", "space_group": "P2_1/m", "property": "elastic stiffness", "method": {"name": "r²SCAN, from the stresses under strains of about 1% with the atoms relaxed, at 0 K", "program": "dft", "known_error": "In our tests of r²SCAN on semiconductors and insulators without moments, the bulk modulus was typically 6% from the measured one (167 crystals), and the shear modulus 4%, mostly too high (57)."}, "notes": ["The constants are the independent ones, in Voigt's notation, with x along a and y in the plane of a and b.", "The first three moduli are a polycrystal's, as Hill's means of Reuss's and Voigt's bounds, and they give the sound speeds and the Debye temperature. The hydrostatic bulk modulus is a single crystal's, in the limit of zero pressure. The minimum conductivity is Cahill's estimate of what vibrations alone would carry in the same solid fully disordered, at high temperature, and isn't the crystal's.", "An elastically stable crystal can still have unstable vibrations.", "The remaining notes are on the crystal's structure and ground state.", "The gap in r²SCAN is typically 20 to 30% too narrow, by our tests."], "values": {"bulk_modulus_GPa": 44.5, "shear_modulus_GPa": 23.3, "young_modulus_GPa": 59.5, "poisson_ratio": 0.28, "elastically_stable": true, "elastic_constants_GPa": {"C11": 76.6, "C12": 32.2, "C13": 23.6, "C22": 103, "C23": 24.8, "C33": 68.4, "C44": 18.6, "C55": 23.8, "C66": 22.3, "C15": -5.0, "C25": 3.1, "C35": 6.4, "C46": 2.8}, "density_g_per_cm3": 4.28, "hydrostatic_bulk_modulus_GPa": 43.6, "bulk_modulus_bounds_GPa": [43.6, 45.5], "shear_modulus_bounds_GPa": [22.5, 24.1], "universal_anisotropy_index": 0.4, "bulk_over_shear_modulus": 1.91, "young_moduli_along_x_y_z_GPa": [60.1, 85.4, 56.5], "linear_compressibilities_along_x_y_z_per_TPa": [7.7, 4.86, 10.4], "longitudinal_sound_speed_km_per_s": 4.2, "transverse_sound_speed_km_per_s": 2.33, "mean_sound_speed_km_per_s": 2.6, "debye_temperature_K": 276, "minimum_lattice_thermal_conductivity_W_per_m_K": 0.63}, "structure": {"cell": {"a": 6.563, "b": 6.146, "c": 8.085, "beta": 108.3}, "sites": [["Ba", "2e", 0.1901, 0.25, 0.0265], ["Ba", "2e", 0.2257, 0.25, 0.5549], ["Si", "2e", 0.7896, 0.25, 0.2068], ["O", "4f", 0.0596, 0.5337, 0.7473], ["S", "2e", 0.5921, 0.25, 0.3718], ["S", "2e", 0.6354, 0.25, 0.9317]], "relaxed_in": "r²SCAN", "starting_structure": "a calculated one from the Open Quantum Materials Database"}, "ground_state": {"method": "r²SCAN", "program": "dft", "energy_above_hull_meV_per_atom": 110, "magnetic_order": "none"}, "run_times": {"this_property": ["r²SCAN relaxation in a fixed cell for the elastic constants, 9 runs (14 atoms, 60 k-points): from 6 s (1 step) to 25 s (5 steps) on 16 vCPUs (Intel Xeon), summing to 2.6 min."]}}